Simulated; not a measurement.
{"formula": "YPd5Au2", "space_group": "Pbam", "property": "orbital make-up of the electronic states", "method": {"name": "r²SCAN, with Löwdin's projections of the states", "program": "our DFT code", "known_error": "In our tests on 61 crystals, our DFT code and VASP agreed within 0.05 eV on a centre and 1 point on a share nine times in ten, but another choice of orbitals often changes a share by 10 to 60% of itself, and typically moves a centre by 0.1 eV, or by 0.3 for an early metal's d and 0.7 for a metal's p."}, "notes": ["Our DFT code projects the states on free atoms' orbitals, made orthogonal by Löwdin's method, and our own script averages over energy, so counts and shares are approximate.", "A shell's centre is the mean energy of the middle 80% of its filled states, over all its element's atoms, and its marks are the means around their 10% and 90% points. Its count includes its share of the bonds, so a formally empty shell has one too.", "Energies are from the Fermi level, and states are counted down to −12 eV, or −17 for Y 4d. A shell may have gaps between its marks, so its centre is a mean and needn't be a level. Weight in a distant band can pull a mark far out, and the centre too.", "Densities of states are of both spins, and are converged to about 5%, except beside narrow peaks and in dips. Those at the Fermi level are averaged over about 0.1 eV, so beside a steep edge they take in its tail.", "The rest of the states lies in shells that aren't named, such as most elements' outer s, or in no orbital, as between the atoms. Most metals' empty p shells aren't projected on, so their neighbours' counts and shares take in part of that weight.", "The d shell of Y is wide enough to take in part of the neighbours' states, so its weight in the filled states and at the Fermi level can be too high.", "These states are calculated without spin–orbit coupling, which would split Au 5d."], "values": {"filled_shells": {"Y 4d": {"electrons_per_atom": 2.0, "centre_eV": -3.27, "lower_mark_eV": -5.5, "upper_mark_eV": -1.0}, "Pd 4d": {"electrons_per_atom": 9.4, "centre_eV": -2.39, "lower_mark_eV": -4.6, "upper_mark_eV": -0.8}, "Au 5d": {"electrons_per_atom": 9.7, "centre_eV": -4.42, "lower_mark_eV": -5.4, "upper_mark_eV": -1.9}}, "states_at_the_fermi_level_per_eV_per_atom": 0.28, "mean_states_per_eV_per_atom_in_ranges_from_the_fermi_level": {"−1.5 to 0 eV": 1.28, "−0.3 to 0 eV": 0.33, "0 to 0.3 eV": 0.29, "0 to 1.5 eV": 0.32}, "shares_at_the_fermi_level_percent": {"Pd 4d": 51, "Y 4d": 9, "Au 5d": 5, "the rest": 35}, "states_at_the_fermi_level_per_eV_per_atom_of_its_element": {"Y 4d": 0.21, "Pd 4d": 0.23, "Au 5d": 0.059}}, "structure": {"cell": {"a": 5.674, "b": 11.364, "c": 4.141}, "sites": [["Y", "2a", 0, 0, 0], ["Pd", "2c", 0, 0.5, 0], ["Pd", "4g", 0.0207, 0.2498, 0], ["Pd", "4h", 0.2397, 0.8752, 0.5], ["Au", "4h", 0.2283, 0.6301, 0.5]], "relaxed_in": "r²SCAN", "starting_structure": "a calculated one from the Alexandria database"}, "ground_state": {"method": "r²SCAN", "program": "our DFT code", "energy_above_hull_meV_per_atom": 7, "magnetic_order": "none"}, "notes_on_the_results": {"notes": ["Within 1.5 eV of the Fermi level the density of states, per eV and atom and averaged over about 0.1 eV, is highest (2.15) at −0.80 eV. Within 1.5 eV of the Fermi level it is lowest (0.28) at +0.35 eV."]}, "run_times": {"this_property": ["Our DFT code, r²SCAN single point with density of states (16 atoms, 162 k-points, 1,152-point k-mesh for the density of states): 87 s on 16 vCPUs (Intel Xeon)."]}}